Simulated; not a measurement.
{"material": "amorphous SiO₂/largely crystalline HfO₂ with an oxide layer of 75% Mg and 25% La", "family": "dipole layers between amorphous silica and largely crystalline hafnia", "design": {"dopant": "La", "codopant": "Mg", "share": 75}, "added_cations_1e14_per_cm2": {"La": 1.81, "Mg": 5.44}, "method": "Learned potentials made this structure. NEP89 quenched the two films, and PET-MAD relaxed them, and then, with every mass set to 25 u, melted the middle of the stack at 5000 K, held it at 3200 K for 4.5 ps, cooled it to 1400 K in 9 ps and then to 100 K, and relaxed it. r²SCAN at 500 eV (PAW, Γ point, dipole correction) then relaxed it for up to 12 steps, towards 0.12 eV/Å. Atoms tagged 0 stayed where the potentials put them, and those tagged 2 moved as one body. The undoped stacks' and crystalline oxides' values were calculated beforehand in the DFT code, with the same PAW files. A threshold shift is the vacuum step of a blank, which is the same stack with a layer of HfO₂, less this stack's.", "check_against_measurements": "This method missed its check: for six elements, differences between mean shifts were 0.32 V off, where 0.25 was allowed and predicting no change gives 0.44. That supports a large change's direction, and not its size. The other quantities are unchecked.", "limits": "There is no silicon channel, gate metal or fixed charge, and the layer was put at the interface by hand. The potentials have no explicit long-range electrostatics. PET-MAD's energies favour large dipoles more than r²SCAN's do, so it probably exaggerates differences between layers. The slab's free faces can set its gap. The melt's height is fixed by an assumed volume for each oxide, which the added thickness mostly repeats.", "note": "This is one small glass. Its step scatters from glass to glass by 0.6 to 1.2 V, depending on the layer, so only the mean of many is a prediction. A state's shares are as the DFT code divides it among the atoms, and another division would give other shares.", "zero_of_the_shifts": "The blank only adds HfO₂ to HfO₂, which should shift nothing, yet its vacuum step lies 0.26 ± 0.05 V from that of the stack with no layer, for an unknown cause. So the zero of these shifts is unsure by about that much, and those from the blank were mostly more negative than the measured ones.", "threshold_shift_of_all_cells_V": {"mean": -0.414, "standard_error": 0.083, "cells": 127, "mean_from_the_stack_with_no_layer": -0.152}, "r2SCAN": {"vacuum_step_hafnia_less_silica_eV": -1.107, "slab_gap_eV": 4.112, "highest_filled_state_shares": {"O": 0.96, "Si": 0.0, "Hf": 0.04, "Mg": 0.0, "La": 0.0}, "lowest_empty_state_shares": {"O": 0.36, "Si": 0.0, "Hf": 0.44, "Mg": 0.0, "La": 0.2}, "threshold_shift_V": -0.717, "largest_force_left_eV_per_angstrom": 0.081, "dopants": {"La": {"effective_coordination_number": 4.86, "oxygen_bond_angstrom": 2.395, "share_of_its_oxygens_on_Si": 0.17, "share_of_its_oxygens_on_Hf": 0.83}, "Mg": {"effective_coordination_number": 3.92, "oxygen_bond_angstrom": 1.998, "share_of_its_oxygens_on_Si": 0.58, "share_of_its_oxygens_on_Hf": 0.53}}, "Si_O_Si_bridges": 42, "oxygens_on_one_Si": 12, "O_O_bonds": 0}, "structure_from_the_learned_potentials": {"cell_angstrom": [10.5, 10.5, 28.0], "elements": "O Si O O O O O O Si Si O O O Si O O O Si O O Si O O O Si Si O Si Si Si Si O O O O O O Si Si O Si O Si O O O O O Si Si O O O Si O O O Si O O Si O Si O O Si Si O O O O O Hf O O O Hf O O O O O O O O O Hf O Hf O O O O O O O Hf O O O O O Hf O Hf O O O Hf O Hf Hf Hf O O O Hf O Hf Hf O O O Hf Hf O Hf O Hf O O Hf O O O Hf O Hf Hf Hf O Hf O O Mg Mg O Mg Mg O O O O O La La O O Mg O Mg", "tags": "11000011000111110101000110110001100010001001010111000100100101010110100021211122221122221212212211122111121222221212111121122122212211111212211111111111111111111", "positions_angstrom": [[8.418, 5.003, 12.628], [0.745, 1.171, 9.075], [7.84, 9.416, 5.501], [8.157, 5.403, 7.29], [1.144, 0.239, 5.748], [3.814, 4.537, 5.488], [7.274, 9.079, 10.156], [6.645, 0.976, 9.612], [5.002, 1.686, 6.023], [2.759, 5.348, 6.451], [5.724, 2.92, 5.277], [2.574, 10.441, 14.776], [4.705, 9.644, 9.883], [3.12, 9.442, 13.635], [4.732, 4.255, 12.013], [4.582, 10.096, 13.212], [7.448, 3.324, 8.799], [9.068, 4.259, 11.362], [1.737, 1.59, 7.87], [2.17, 9.382, 12.312], [8.158, 5.497, 5.663], [0.932, 2.723, 5.55], [3.029, 6.828, 5.869], [9.071, 4.879, 9.836], [8.555, 9.105, 11.123], [9.995, 9.21, 8.553], [9.858, 8.78, 10.131], [1.013, 2.859, 11.325], [6.322, 9.556, 6.067], [4.019, 7.942, 6.485], [8.679, 4.283, 8.341], [5.376, 5.716, 9.824], [10.119, 9.905, 14.469], [1.177, 5.092, 6.35], [6.14, 9.698, 7.685], [0.122, 8.522, 5.505], [0.871, 1.724, 12.412], [4.744, 5.787, 8.347], [5.435, 4.437, 5.732], [9.903, 0.354, 8.603], [4.863, 5.895, 11.376], [5.652, 0.36, 5.407], [0.051, 3.935, 6.128], [4.152, 1.567, 11.685], [9.838, 3.474, 7.522], [4.944, 3.049, 9.725], [8.956, 8.503, 7.541], [1.519, 0.251, 10.139], [8.155, 1.532, 12.401], [6.17, 2.344, 8.906], [4.578, 7.365, 7.922], [5.369, 8.294, 5.653], [9.338, 4.465, 5.174], [5.0, 1.148, 13.044], [8.583, 6.984, 5.263], [2.973, 9.179, 6.394], [0.314, 2.501, 9.897], [1.333, 9.26, 6.352], [5.412, 1.902, 7.569], [2.511, 3.427, 10.983], [9.041, 8.372, 5.919], [4.442, 2.175, 14.193], [1.845, 1.586, 6.25], [3.267, 7.914, 14.088], [5.596, 4.886, 7.294], [4.078, 3.084, 11.06], [6.129, 9.934, 9.311], [3.397, 1.702, 5.84], [8.875, 0.16, 11.762], [3.217, 5.222, 8.034], [0.969, 8.95, 7.908], [6.674, 5.241, 5.033], [6.394, 7.742, 22.54], [2.879, 5.254, 14.321], [10.351, 6.003, 22.914], [3.509, 6.016, 19.223], [2.941, 6.766, 15.737], [7.663, 5.499, 17.716], [2.292, 9.5, 22.961], [5.097, 9.491, 22.91], [2.611, 4.244, 21.137], [10.392, 4.255, 20.95], [0.201, 4.242, 11.764], [8.8, 2.601, 19.163], [2.293, 5.994, 22.955], [7.867, 0.745, 21.15], [6.393, 0.742, 22.537], [7.539, 9.496, 22.967], [10.168, 1.263, 15.192], [10.398, 0.746, 20.954], [7.888, 7.164, 14.949], [10.343, 2.507, 22.904], [2.617, 0.744, 21.146], [1.809, 5.673, 16.992], [5.148, 7.736, 20.952], [7.87, 7.749, 21.156], [2.79, 1.929, 15.581], [6.444, 7.85, 17.837], [9.465, 4.04, 16.146], [5.14, 4.241, 20.944], [2.287, 2.498, 22.956], [3.364, 6.436, 11.281], [8.247, 7.546, 18.6], [8.652, 9.419, 19.279], [4.636, 0.85, 18.786], [10.4, 7.76, 20.961], [6.464, 0.937, 18.218], [7.864, 4.25, 21.144], [3.731, 5.993, 21.427], [7.534, 2.496, 22.956], [8.982, 5.999, 21.44], [1.143, 4.248, 22.534], [2.032, 9.794, 16.953], [5.146, 0.738, 20.949], [4.142, 9.458, 19.332], [5.096, 5.987, 22.906], [6.673, 6.085, 16.139], [1.178, 9.393, 18.624], [4.652, 7.625, 18.623], [9.848, 7.99, 15.159], [5.092, 2.494, 22.903], [5.804, 6.577, 12.42], [3.354, 8.188, 17.287], [1.149, 7.749, 22.544], [1.144, 0.748, 22.538], [4.734, 6.252, 16.543], [3.733, 9.495, 21.432], [7.539, 5.992, 22.965], [8.977, 2.5, 21.43], [1.148, 2.796, 14.85], [10.349, 9.507, 22.925], [3.728, 2.495, 21.426], [9.45, 7.798, 17.135], [6.488, 4.574, 14.895], [1.13, 1.05, 16.61], [9.385, 4.237, 18.161], [8.915, 0.94, 16.674], [6.389, 4.243, 22.532], [8.356, 0.769, 18.501], [8.986, 9.499, 21.444], [2.618, 7.747, 21.149], [2.734, 4.18, 18.373], [3.693, 2.555, 19.277], [9.435, 6.05, 19.315], [0.816, 4.638, 15.488], [3.234, 10.22, 10.799], [8.424, 2.747, 11.365], [8.315, 3.963, 14.431], [0.539, 10.424, 11.901], [6.573, 1.276, 12.704], [1.262, 8.195, 15.978], [3.668, 0.616, 17.075], [8.748, 2.061, 13.837], [8.726, 8.114, 12.345], [1.106, 7.276, 18.854], [1.638, 6.341, 12.546], [3.394, 3.442, 16.681], [0.828, 3.872, 18.432], [4.671, 4.268, 14.106], [0.23, 6.351, 14.435], [7.574, 6.739, 13.0]]}, "structure_after_r2SCAN": {"cell_angstrom": [10.5, 10.5, 28.0], "elements": "O Si O O O O O O Si Si O O O Si O O O Si O O Si O O O Si Si O Si Si Si Si O O O O O O Si Si O Si O Si O O O O O Si Si O O O Si O O O Si O O Si O Si O O Si Si O O O O O Hf O O O Hf O O O O O O O O O Hf O Hf O O O O O O O Hf O O O O O Hf O Hf O O O Hf O Hf Hf Hf O O O Hf O Hf Hf O O O Hf Hf O Hf O Hf O O Hf O O O Hf O Hf Hf Hf O Hf O O Mg Mg O Mg Mg O O O O O La La O O Mg O Mg", "tags": "11000011000111110101000110110001100010001001010111000100100101010110100021211122221122221212212211122111121222221212111121122122212211111212211111111111111111111", "positions_angstrom": [[8.414, 5.003, 12.568], [0.744, 1.166, 9.084], [7.84, 9.416, 5.501], [8.157, 5.403, 7.29], [1.144, 0.239, 5.748], [3.814, 4.537, 5.488], [7.292, 9.074, 10.129], [6.633, 0.979, 9.61], [5.002, 1.686, 6.023], [2.759, 5.348, 6.451], [5.724, 2.92, 5.277], [2.643, 10.49, 14.589], [4.722, 9.61, 9.86], [3.241, 9.437, 13.526], [4.769, 4.251, 11.96], [4.705, 10.086, 13.13], [7.448, 3.324, 8.799], [9.086, 4.264, 11.32], [1.737, 1.59, 7.87], [2.27, 9.306, 12.224], [8.158, 5.497, 5.663], [0.932, 2.723, 5.55], [3.029, 6.828, 5.869], [9.095, 4.909, 9.808], [8.573, 9.12, 11.091], [9.995, 9.21, 8.553], [9.867, 8.75, 10.11], [0.996, 2.827, 11.349], [6.322, 9.556, 6.067], [4.019, 7.942, 6.485], [8.679, 4.283, 8.341], [5.471, 5.691, 9.777], [10.325, 9.926, 14.083], [1.177, 5.092, 6.35], [6.14, 9.698, 7.685], [0.122, 8.522, 5.505], [0.78, 1.686, 12.433], [4.744, 5.787, 8.347], [5.435, 4.437, 5.732], [9.903, 0.354, 8.603], [4.929, 5.873, 11.313], [5.652, 0.36, 5.407], [0.051, 3.935, 6.128], [4.172, 1.547, 11.617], [9.838, 3.474, 7.522], [4.917, 3.062, 9.684], [8.956, 8.503, 7.541], [1.493, 0.25, 10.166], [8.192, 1.55, 12.301], [6.166, 2.35, 8.902], [4.578, 7.365, 7.922], [5.369, 8.294, 5.653], [9.338, 4.465, 5.174], [5.065, 1.145, 12.944], [8.583, 6.984, 5.263], [2.973, 9.179, 6.394], [0.343, 2.51, 9.893], [1.333, 9.26, 6.352], [5.412, 1.902, 7.569], [2.504, 3.397, 11.052], [9.041, 8.372, 5.919], [4.531, 2.187, 14.083], [1.845, 1.586, 6.25], [3.439, 7.933, 14.013], [5.596, 4.886, 7.294], [4.079, 3.077, 11.036], [6.142, 9.93, 9.304], [3.397, 1.702, 5.84], [8.881, 0.172, 11.686], [3.217, 5.222, 8.034], [0.969, 8.95, 7.908], [6.674, 5.241, 5.033], [6.469, 7.72, 22.291], [2.943, 5.295, 14.183], [10.426, 5.982, 22.664], [3.579, 6.002, 19.006], [2.99, 6.792, 15.608], [7.741, 5.492, 17.551], [2.368, 9.478, 22.711], [5.172, 9.47, 22.66], [2.686, 4.223, 20.887], [10.467, 4.234, 20.701], [0.199, 4.22, 11.762], [8.905, 2.552, 18.91], [2.368, 5.972, 22.705], [7.942, 0.724, 20.9], [6.468, 0.721, 22.287], [7.614, 9.474, 22.717], [10.353, 1.285, 14.876], [10.473, 0.725, 20.704], [7.948, 7.191, 14.836], [10.418, 2.485, 22.655], [2.692, 0.723, 20.896], [1.83, 5.69, 16.825], [5.223, 7.715, 20.702], [7.945, 7.728, 20.906], [2.907, 1.971, 15.454], [6.542, 7.852, 17.634], [9.541, 4.045, 15.988], [5.215, 4.22, 20.695], [2.362, 2.477, 22.706], [3.439, 6.414, 11.128], [8.347, 7.544, 18.38], [8.746, 9.415, 19.04], [4.8, 0.84, 18.56], [10.475, 7.739, 20.711], [6.621, 0.901, 17.951], [7.939, 4.229, 20.894], [3.806, 5.972, 21.178], [7.609, 2.474, 22.706], [9.057, 5.978, 21.19], [1.218, 4.226, 22.284], [2.096, 9.839, 16.764], [5.221, 0.716, 20.7], [4.271, 9.462, 19.092], [5.171, 5.966, 22.656], [6.728, 6.128, 16.021], [1.202, 9.468, 18.413], [4.74, 7.606, 18.4], [9.91, 8.038, 14.928], [5.167, 2.473, 22.653], [5.835, 6.582, 12.364], [3.339, 8.195, 17.168], [1.224, 7.728, 22.294], [1.219, 0.727, 22.289], [4.783, 6.319, 16.457], [3.808, 9.473, 21.183], [7.614, 5.971, 22.715], [9.052, 2.478, 21.181], [1.293, 2.863, 14.684], [10.424, 9.486, 22.675], [3.802, 2.474, 21.176], [9.53, 7.837, 16.911], [6.518, 4.604, 14.808], [1.214, 1.096, 16.4], [9.509, 4.216, 17.995], [9.083, 0.815, 16.346], [6.464, 4.222, 22.283], [8.524, 0.733, 18.18], [9.061, 9.478, 21.195], [2.693, 7.726, 20.899], [2.835, 4.168, 18.191], [3.805, 2.53, 19.038], [9.563, 6.046, 19.068], [0.859, 4.67, 15.323], [3.215, 10.171, 10.695], [8.45, 2.759, 11.263], [8.323, 3.957, 14.36], [0.568, 10.324, 12.043], [6.618, 1.304, 12.591], [1.317, 8.242, 15.767], [3.753, 0.627, 16.89], [8.777, 2.089, 13.732], [8.761, 8.144, 12.327], [1.19, 7.33, 18.615], [1.721, 6.343, 12.402], [3.553, 3.516, 16.483], [0.944, 3.783, 18.199], [4.712, 4.278, 14.065], [0.26, 6.385, 14.259], [7.606, 6.742, 12.924]]}, "run_times": ["melt and quench of 2 cells with the learned potential PET-MAD, 64 runs (161 atoms): 1,964 to 5,217 s each on 4 vCPUs (AMD EPYC, Intel Xeon).", "r²SCAN relaxation, 127 runs (161 atoms): 102 to 968 s each on 16 vCPUs (AMD EPYC, Intel Xeon).", "HSE06 single point, 4 runs (161 atoms): 380 to 702 s each on 16 vCPUs (AMD EPYC, Intel Xeon)."]}